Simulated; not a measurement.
{"formula": "Cu3AsS4", "space_group": "Pmn2_1", "property": "effective masses", "method": {"name": "r²SCAN without spin–orbit coupling or phonons, as the bare bands' conductivity masses, averaged over each edge's carriers at 300 K", "program": "The DFT code and BoltzTraP2 26.3.1"}, "notes": ["A carrier's mass is the harmonic mean over directions.", "The distance to the next band is the least at one k-point, among the states within 0.1 eV of the edge.", "A density-of-states mass gives the effective density of states at 300 K, and can lie under the conductivity mass where a band isn't parabolic.", "The remaining notes are on the crystal's structure and ground state.", "r²SCAN puts Cu's and Ag's filled d levels too high, so such a compound's gap is typically 0.6 to 1.1 eV too narrow, and can close."], "caution": "Some of these results are doubtful; see the notes after them.", "structure": {"cell": {"a": 7.375, "b": 6.408, "c": 6.125}, "sites": [["Cu", "2a", 0, 0.1597, 0], ["Cu", "4b", 0.2493, 0.3284, 0.5047], ["As", "2a", 0, 0.8298, 0.4982], ["S", "2a", 0, 0.1573, 0.372], ["S", "2a", 0, 0.8269, 0.8647], ["S", "4b", 0.2489, 0.6625, 0.3748]], "relaxed_in": "r²SCAN", "starting_structure": "a measured one from the Crystallography Open Database"}, "values": {"electron_mass_mₑ": 0.16, "electron_masses_by_direction_mₑ": {"along a": 0.14, "along b": 0.16, "along c": 0.2}, "electron_density_of_states_mass_mₑ": 0.12, "effective_density_of_conduction_states_at_300_K_per_cm3": 1.1e+18, "conduction_bottom_at": "Γ", "distance_to_the_next_conduction_band_eV": 0.21, "hole_mass_mₑ": 0.96, "hole_masses_by_direction_mₑ": {"along a": 0.64, "along b": 1.2, "along c": 1.4}, "hole_density_of_states_mass_mₑ": 1.2, "effective_density_of_valence_states_at_300_K_per_cm3": 3.2e+19, "valence_top_at": "Γ", "distance_to_the_next_valence_band_eV": 0.01}, "ground_state": {"method": "r²SCAN", "program": "dft", "energy_above_hull_meV_per_atom": 24, "magnetic_order": "none"}, "notes_on_the_results": {"notes": ["The gap of these bands, 0.16 eV, is well under HSE06's with spin–orbit coupling, 0.94, so a light band's mass is probably too light."], "on_the_method": {"known_error": "These bands' gap is far from HSE06's, which our tests don't cover, and a light band's mass can then be off by a factor of two or more."}}, "run_times": {"this_property": ["r²SCAN single point with band energies, 6 runs (16 atoms, 96 k-points): from 17 s (bands at 45 k-points) to 85 s (bands at 320 k-points) on 16 vCPUs, summing to 5.6 min.", "r²SCAN single point with band energies (16 atoms, 96 k-points, bands at 1 k-point): 33 s on 4 vCPUs (AMD EPYC).", "BoltzTraP2, band interpolation and Boltzmann transport (16 atoms, 6 bands, 490 irreducible k-points): 15 s on 4 vCPUs (Intel Xeon).", "Together these used 93 vCPU-minutes."]}}